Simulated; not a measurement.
{"formula": "Ba2ZnSi2O7", "space_group": "C2/c", "property": "surface energy and band edges", "of": {"face": "(0 0 1)", "termination": "half a plane of ZnO, with O at 0.12 Å beneath it as cut"}, "method": {"name": "r²SCAN on a slab, with HSE06 for the band edges that are marked so", "program": "dft", "known_error": "In our tests on ten faces, ionisation energies were on average 0.4 eV off in HSE06 and 0.8 in r²SCAN, and up to 1.1 and 1.7 too low (MgO), and seven faces' affinities 0.3 and 0.4 eV off on average, and up to 0.9 and 1.2; the surface energy is untested."}, "notes": ["The band edges are the crystal's own, and leave out the face's states in the gap.", "The cut leaves half of one plane on each side, and a face that ends in a whole plane can have very different values.", "The cut breaks 11.0 Ba–O (2.83 to 2.95 Å), 4.4 Zn–O (1.95 to 1.97 Å) and 2.2 Si–O (1.68 Å) bonds per nm², for the two new faces together.", "The slab is bare and stoichiometric. A learned potential (PET-OMat) chose its cut and starting positions, from which r²SCAN relaxed it, with its middle held. A reconstruction may have been missed.", "The remaining notes are on the crystal's structure and ground state.", "The gap in r²SCAN is typically 20 to 30% too narrow, by our tests."], "caution": "Some of these results are doubtful; see the notes after them.", "values": {"surface_energy_J_per_m2": 1.15, "ionisation_energy_eV": 6.94, "electron_affinity_eV": 2.17, "ionisation_energy_hse06_eV": 7.77, "electron_affinity_hse06_eV": 1.85, "gap_at_face_eV": 3.91, "filled_surface_states_above_valence_top_eV": 0.25, "empty_surface_states_below_conduction_bottom_eV": 0.61, "tensile_surface_stress_averaged_over_directions_N_per_m": 0.2, "outer_atoms_move_out_from_slab_middle_A": {"O": -0.61, "Zn": -0.48}}, "structure": {"cell": {"a": 8.44, "b": 10.74, "c": 8.448, "beta": 111.07}, "sites": [["Ba", "8f", 0.2263, 0.0424, 0.4738], ["Zn", "4e", 0, 0.7416, 0.25], ["Si", "8f", 0.1141, 0.2816, 0.1371], ["O", "4e", 0, 0.3333, 0.25], ["O", "8f", 0.0286, 0.3525, 0.9555], ["O", "8f", 0.1093, 0.1323, 0.1322], ["O", "8f", 0.199, 0.1573, 0.7649]], "relaxed_in": "r²SCAN", "starting_structure": "a measured one from the Crystallography Open Database", "slab": {"atoms": 144, "thickness_A": 23.6, "surface_cell": {"a": 8.44, "b": 10.74, "gamma": 90.0}}}, "ground_state": {"method": "r²SCAN", "program": "dft", "energy_above_hull_meV_per_atom": 0, "magnetic_order": "none"}, "notes_on_the_results": {"notes": ["Relaxing moves Zn atoms by up to 1.1 Å, so the values are of a face that has rearranged, and may no longer end as it was cut.", "Another cut of this face gives 1.14 J/m²."]}, "run_times": {"this_property": ["The learned potential PET-OMat, first guess at the structure, which DFT may not use (24 atoms): 16 s on 4 vCPUs (AMD EPYC).", "The learned potential PET-OMat, screening and relaxations of candidate slabs, 3 runs (at most 128 atoms): from 4.8 min (1 face) to 10 min (13 faces) on 16 vCPUs, summing to 24 min.", "r²SCAN relaxation in a fixed cell (48 atoms, 6 k-points, cell with vacuum, 7 steps): 44 s on 4 vCPUs (AMD EPYC 9R45).", "r²SCAN relaxation in a fixed cell, 7 runs (cell with vacuum): from 20 s (48 atoms, 4 k-points, 4 steps) to 67 s (144 atoms, 4 k-points, 9 steps) on 16 vCPUs, summing to 4.6 min.", "r²SCAN single point, 5 runs: from 10 s (24 atoms, 36 k-points) to 75 s (48 atoms, 9 k-points, cell with vacuum) on 4 vCPUs, summing to 2.6 min.", "r²SCAN single point, 11 runs: from 9 s (48 atoms, 24 k-points) to 98 s (144 atoms, 6 k-points, cell with vacuum) on 16 vCPUs, summing to 5.3 min.", "r²SCAN single point with band energies, 4 runs (cell with vacuum): from 41 s (72 atoms, 9 k-points, bands at 20 k-points) to 4.2 min (144 atoms, 6 k-points, bands at 14 k-points) on 16 vCPUs, summing to 7.9 min.", "r²SCAN single point with band energies, 2 runs (24 atoms, bands at 1 k-point): 7 s (18 k-points) and 8 s (3×3×3 k-mesh) on 4 vCPUs (AMD EPYC).", "HSE06 single point with band energies (24 atoms, 18 k-points, bands at 1 k-point): 19 s on 16 vCPUs (Intel Xeon).", "HSE06 single point, 4 runs (4 k-points, cell with vacuum): from 38 s (48 atoms) to 3.4 min (96 atoms) on 16 vCPUs (Intel Xeon), summing to 6.1 min.", "Together these used 13 vCPU-hours.", "These runs were for 4 cuts of its faces together."]}}